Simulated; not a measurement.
{"formula": "BaPt3Ga5", "space_group": "Cmcm", "property": "relaxed structure and formation energy", "method": {"name": "r²SCAN", "program": "our DFT code", "known_error": "On alloys and other crystals with few anions or none in our tests, it missed measured formation enthalpies by 0.05 eV per atom and volumes by 1.5% on average. Its competing phases and elements may have used any of our builds. Put on one zero, their energies agreed within 0.13 meV per atom in nine of ten, but about one magnetic run in fifty ended in another state."}, "notes": ["A learned potential took the relaxation's first steps, and DFT finished it. No distortion of lower symmetry was looked for, except any that an order of spins or orbitals brings, so the crystal may be unstable against one.", "The values with spin–orbit coupling rest on a further run, with no atom moved. All the others leave it out. In our tests on six compounds, our DFT code and VASP differed by 0.01 eV per atom on average in the coupling's effect on the formation energy.", "The hull is built from a list of measured and predicted phases of these elements, in the same method. Most of those were relaxed by a learned potential and then loosely by DFT, which in a few left the potential's cell as it was.", "In our tests the cohesive energies of 22 transition metals missed by 0.4 eV per atom on average, and a compound carries its elements' errors in proportion.", "The states at the Fermi level are averaged over about 0.1 eV.", "A label such as Pt1 counts that element's sites, in the structure's order.", "The formation energy is relative to bcc Ba, fcc Pt and α-Ga.", "Our list of phases has no other structure of this formula, so none was compared."], "values": {"formation_energy_eV_per_atom": -0.735, "energy_above_hull_meV_per_atom": 26, "cohesive_energy_eV_per_atom": 4.43, "band_gap_eV": 0.0, "states_at_fermi_level_per_eV_per_atom": 0.37, "unenhanced_sommerfeld_coefficient_mJ_per_K2_per_mol_of_atoms": 0.88, "density_g_per_cm3": 10.15, "volume_Å3_per_atom": 19.47, "magnetic_order": "none", "formation_energy_with_spin_orbit_eV_per_atom": -0.717, "band_gap_with_spin_orbit_eV": 0.0, "states_at_fermi_level_with_spin_orbit_per_eV_per_atom": 0.37, "dimensions_of_bonding": 3, "is_polar": false, "nearest_neighbours_Å": {"Pt–Ga": 2.47, "Ga–Ga": 2.5, "Ba–Pt": 3.48}, "neighbours": {"Ba": "7 Pt (2 at 3.48, 4 at 3.60 and 1 at 3.68 Å), 14 Ga at 3.58 to 4.10 Å and 2 Ba at 4.20 Å", "Pt1": "6 Ga (4 at 2.59 and 2 at 2.63 Å) and 3 Ba (2 at 3.48 and 1 at 3.68 Å) [2 more Ga at 3.55 Å]", "Pt2": "7 Ga at 2.47 to 2.70 Å, 1 Pt at 3.00 Å and 2 Ba at 3.60 Å", "Ga1": "4 Pt at 2.58 Å, 6 Ga (2 at 2.72 and 4 at 2.95 Å) and 2 Ba at 3.92 Å [2 more Pt at 3.55 Å]", "Ga2": "4 Pt (1 at 2.47, 1 at 2.63 and 2 at 2.70 Å), 5 Ga (1 at 2.72, 2 at 2.99 and 2 at 3.09 Å) and 2 Ba at 3.58 Å", "Ga3": "5 Ga (1 at 2.50, 2 at 2.95 and 2 at 3.09 Å), 4 Pt (1 at 2.53, 1 at 2.58 and 2 at 2.59 Å) and 3 Ba (2 at 3.73 and 1 at 3.85 Å)"}, "lowest_mixture_of_other_formulas": [{"formula": "BaPt2Ga4", "space_group": "Pnma", "share_of_atoms": 0.389, "formation_energy_eV_per_atom": -0.76, "structure_is_by_analogy": true}, {"formula": "PtGa2", "space_group": "Fm-3m", "share_of_atoms": 0.333, "formation_energy_eV_per_atom": -0.63, "structure_is_from": "the Materials Project"}, {"formula": "BaPt2Ga2", "space_group": "P2_1/c", "share_of_atoms": 0.278, "formation_energy_eV_per_atom": -0.92, "structure_is_from": "the Materials Project"}], "energy_above_that_mixture_meV_per_atom": 26}, "structure": {"cell": {"a": 4.196, "b": 12.92, "c": 12.929}, "sites": [["Ba", "4c", 0, 0.1713, 0.25], ["Pt", "4c", 0, 0.8863, 0.25], ["Pt", "8f", 0, 0.3884, 0.5319], ["Ga", "4a", 0, 0, 0], ["Ga", "8f", 0, 0.2001, 0.5657], ["Ga", "8f", 0, 0.4527, 0.1531]], "relaxed_in": "r²SCAN", "before_relaxation": {"source": "a calculated one from the Alexandria database", "space_group": "Cmcm", "cell": {"a": 4.187, "b": 13.137, "c": 13.152}, "sites": [["Ba", "4c", 0, 0.168, 0.25], ["Pt", "4c", 0, 0.8818, 0.25], ["Pt", "8f", 0, 0.3882, 0.5335], ["Ga", "4a", 0, 0, 0], ["Ga", "8f", 0, 0.2013, 0.5679], ["Ga", "8f", 0, 0.4517, 0.1524]]}}, "notes_on_the_results": {"notes": ["No lower state came from starting with parallel spins."]}, "run_times": {"relaxation_and_ground_state": ["The learned potential PET-MAD, first guess at the structure, which DFT may not use (18 atoms): 10 s on 4 vCPUs (Intel Xeon).", "Our DFT code, r²SCAN single point, 4 runs (18 atoms): from 18 s (96 k-points, light settings) to 65 s (288 k-points) on 4 vCPUs, summing to 2.4 min.", "Our DFT code, r²SCAN single point (18 atoms, 96 k-points, spin-polarised, light settings): 27 s on 16 vCPUs (Intel Xeon).", "Our DFT code, r²SCAN relaxation, 2 runs (18 atoms): 60 s (288 k-points, 4 steps) and 98 s (108 k-points, 6 steps) on 4 vCPUs (Intel Xeon).", "Our DFT code, r²SCAN single point with band energies (18 atoms, 180 k-points, bands at 124 k-points): 4 s on one H100 GPU.", "Our DFT code, r²SCAN single point with density of states (18 atoms, 96 k-points, 768-point k-mesh for the density of states): 49 s on 4 vCPUs (AMD EPYC 9R45).", "Our DFT code, r²SCAN+SOC single point with density of states (18 atoms, 96 k-points, 768-point k-mesh for the density of states): 2.0 min on 16 vCPUs (AMD EPYC).", "Together these used 64 vCPU-minutes and 4 s of an H100."]}}